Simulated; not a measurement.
{"formula": "W5Mo6Al", "space_group": "Immm", "property": "optical response and colour of a metal", "method": {"name": "r²SCAN", "program": "dft", "known_error": "In our tests on 21 metals, its reflectance near 633 nm missed the measured one by 4 percentage points in the median, but by 19 to 28 in copper, TiN and AuAl₂, and in an earlier test by 38 in VN."}, "notes": ["The spectrum is that of independent particles, without local fields or spin–orbit coupling. The free electrons' damping isn't calculated, but taken as 0.1 eV. The transitions between bands are smeared by 0.1 eV, and their lifetimes, which would smooth peaks and dips, are left out.", "A reflectance is a flat surface's at normal incidence, and the colour is that of its mirror reflection in daylight. They and ε are means over polarisations. The film is free-standing and has that mean ε, and the sunlight is AM1.5G. The sphere is far smaller than the wavelength, and a value for a range is a mean over photon energy. The dip is the lowest clear local minimum from 390 to 750 nm, and its place is only rough.", "The lowest plasmon is taken as the first energy at which ε₁ rises through zero with an ε₂ under 2, or under 5 if that zero is sharp."], "values": {"unscreened_plasma_energy_of_free_electrons_eV": 4.19, "least_unscreened_plasma_energy_over_polarisations_eV": 3.69, "polarisation_of_plasmon_and_onset": "along b", "lowest_plasmon_eV": null, "interband_onset_eV": null, "reflectance_percent": {"450 nm": 53, "550 nm": 57, "633 nm": 59, "650 nm": 59}, "permittivity_at_633_nm": {"ε1": 1.4, "ε2": 29}, "dip_in_reflectance": {"wavelength_nm": 450, "reflectance_percent": 53}, "interband_ε2": {"0.5 eV": 105, "0.75 eV": 53, "1 eV": 47, "1.25 eV": 38, "1.5 eV": 34, "2 eV": 28, "3 eV": 24, "5 eV": 20}, "colour_CIELAB": {"L*": 80, "a*": 1, "b*": 3, "C*": 3}, "sunlight_absorbed_by_an_opaque_piece_percent": 37, "daylight_through_a_10_nm_film_percent": 17, "width_of_hyperbolic_range_eV": 0.0, "absorption_of_a_small_sphere_in_water_um2_per_um3": {"400 to 700 nm": 9.8, "700 to 1350 nm": 3.8}, "mean_interband_ε2_from_800_to_2500_nm": 49}, "structure": {"cell": {"a": 4.453, "b": 6.319, "c": 13.345}, "sites": [["W", "2a", 0, 0, 0], ["W", "4i", 0, 0, 0.3376], ["W", "4j", 0.5, 0, 0.1675], ["Mo", "4h", 0, 0.2545, 0.5], ["Mo", "8l", 0, 0.2481, 0.1683], ["Al", "2d", 0.5, 0, 0.5]], "relaxed_in": "r²SCAN", "starting_structure": "a calculated one from the Alexandria database"}, "ground_state": {"method": "r²SCAN", "program": "dft", "energy_above_hull_meV_per_atom": 68, "magnetic_order": "none"}, "notes_on_the_results": {"notes": ["The free electrons' plasma energy is 4.19 eV (4.3 along a, 4.5 along b and 3.7 along c). The plasmon is given for light polarised along b, where the crystal conducts best. That polarisation's ε₁ first rises through zero at 1.48 eV, but with an ε₂ of 36 that is too damped to count as a plasmon. That polarisation has no plasmon up to 24 eV.", "For light polarised along b, the ε₂ of the transitions between bands is already over 1 at 0.3 eV, the lowest energy that is looked at, so no onset is given.", "At 633 nm, by axis, ε is −0.30 + 26i along a, −0.25 + 29i along b and 4.9 + 32i along c.", "The absorption of a small sphere of it in water has no strong, clear peak between 0.5 and 5 eV, but rises to 27 μm² per μm³ by 5 eV. The sphere's plasmon needs ε₁ near −3.5 and a small ε₂.", "From 1.46 eV to 2.10 eV, ε₁ is negative for one polarisation and positive for another, and that is the widest of several such stretches. But to count as hyperbolic it has to be larger in size than ε₂ in both, and no such range is 0.05 eV wide. Within that stretch it comes nearest at 1.77 eV, where ε is −4.2 + 29i along a, −0.13 + 34i along b and 4.4 + 31i along c."]}, "run_times": {"this_property": ["r²SCAN single point with independent-particle optics (12 atoms, 320 k-points, 160-point k-mesh for the optics, 192 bands, k·p interpolation between the k-points): 2.3 min on 4 vCPUs (AMD EPYC)."]}}